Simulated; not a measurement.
{"formula": "Mg6ZrO8", "space_group": "Fm-3m", "property": "point defect", "of": {"defect": "interstitial Zr"}, "method": {"name": "DD-RSH-CAM supercell at one k-point, with the atoms held where r²SCAN left them after a search in PBEsol, and corrected for its size", "program": "VASP 6.6.1, with our DFT code for the band gap and the permittivities, and pydefect 0.10.1 for the correction"}, "notes": ["VASP then ran DD-RSH-CAM on five of the defect's structures and on the perfect cell, with the atoms held. Those are the states that were stable in r²SCAN or might become so, with any other spin that lay lowest in PBEsol but that neither of the two could hold, and the hybrid hasn't tested any other charge. The valence-band top is the perfect cell's highest level, moved by r²SCAN's step from its k-point to the true top, and the gap of 8.1 eV is DD-RSH-CAM's by our DFT code. DD-RSH-CAM's share of exact exchange falls from 100% at short range to 31% at long range, which is the inverse of the crystal's electronic permittivity, and is half way between at 0.3 Å. Where a band edge is made of d levels whose shell isn't full, DD-RSH-CAM's gap can be far too wide: by 1 to 3 eV in the monoxides from MnO to NiO (Liu et al., 2020, J. Phys.: Condens. Matter 32, 015502). In our tests it is 0.7 eV too wide in TiO₂, whose shell is empty, and in LiCoO₂, whose cobalt has no moment, it is 6.5 eV where HSE06 gives 4.2.", "Where Zr has a partly filled d or f shell, its levels are less sure, since its structures and spins come from semilocal functionals, and a hybrid too can misplace such a shell.", "Each charge's spin was chosen at a k-point that splits degenerate levels, and in PBEsol unless another came close there, so a higher one may be the true one. Only its likeliest places were calculated, so a lower one may have been missed. Only the nearest neighbours are listed, so longer bonds may be left out.", "The remaining notes are on the crystal's structure and ground state.", "The gap in r²SCAN is typically 20 to 30% too narrow, by our tests."], "caution": "Some of these results are doubtful; see the notes after them.", "values": {"host_band_gap_eV": 8.13, "stable_charges": [4, 3, 2, 1, 0], "further_charges_may_be_stable": true, "transition_levels": [{"charges": "+4/+3", "above_valence_band_eV": 5.49, "below_conduction_band_eV": 2.64}, {"charges": "+3/+2", "above_valence_band_eV": 6.39, "below_conduction_band_eV": 1.74}, {"charges": "+2/+1", "above_valence_band_eV": 7.15, "below_conduction_band_eV": 0.98}, {"charges": "+1/0", "above_valence_band_eV": null, "below_conduction_band_eV": null}]}, "structure": {"cell": {"a": 8.577}, "sites": [["Mg", "24d", 0, 0.25, 0.25], ["Zr", "4a", 0, 0, 0], ["O", "8c", 0.25, 0.25, 0.25], ["O", "24e", 0.2404, 0, 0]], "relaxed_in": "r²SCAN", "starting_structure": "a guess, made by putting other elements into a structure that a learned potential had relaxed, and scaling its cell"}, "ground_state": {"method": "r²SCAN", "program": "our DFT code", "energy_above_hull_meV_per_atom": 139, "magnetic_order": "none"}, "notes_on_the_results": {"notes": ["The perfect crystal gains by a distortion that a defect or a carrier set off in another calculation, so it is probably unstable at 0 K, and these numbers are for the undistorted form.", "Charges from +4 to 0 were calculated, in a supercell of 90 atoms whose images lie 10.5 Å apart. There, at one mean-value k-point, away from Γ, VASP relaxed 14 defect structures with PBEsol, and then, with r²SCAN, the best at each charge that the defect held. A relaxation stops, often at its first step in the second functional, once it is predicted to gain under 4 meV more in the first or 8 meV in the second, and that gain is counted. One that runs out of steps may have up to 50 meV left. The size correction (after Kumagai and Oba) uses a static permittivity of 12.2.", "As the Fermi level rises through the gap, the defect's charge goes from +4 to +3, then +2, then +1, then 0. (+4/+3) lies 5.49 eV above the valence-band top and 2.64 eV below the conduction-band bottom. (+3/+2) lies 6.39 eV above the valence-band top and 1.74 eV below the conduction-band bottom. (+2/+1) lies 7.15 eV above the valence-band top and 0.98 eV below the conduction-band bottom. (+1/0) isn't settled: at a charge of 0, a further electron may well be held like the one before it, but this method can't show by how much. It isn't known whether the defect can turn negative.", "Counting from the valence-band top, the study from r²SCAN's energies, in HSE06's gap of 6.2 eV, has (+4/+3) at 4.29 eV; (+3/+2) at 4.78 eV; (+2/+1) at 5.26 eV; (+1/0) at 6.19 eV. That puts (+4/+3) 1.93 eV, (+3/+2) 1.44 eV, (+2/+1) 0.96 eV and (+1/0) 0.02 eV below HSE06's conduction-band bottom.", "At a charge of +4, it has 6 O at 2.10 Å. At a charge of +3, with one unpaired electron and 86% of the atoms' spin on one Zr, it has 6 O at 2.12 to 2.18 Å. At a charge of +2, with two unpaired electrons and 77% of the atoms' spin on one Zr, it has 6 O at 2.18 to 2.21 Å. At a charge of +1, with three unpaired electrons and 61% of the atoms' spin on one Zr, it has 6 O at 2.21 Å.", "In DD-RSH-CAM some of the charge is in a band at a charge of 0, so that state is left out.", "These further numbers aren't settled. A state at a charge of 0 isn't counted, since some of the charge is in a band. If it is counted, then by DD-RSH-CAM's own states, at +4, +3, +2, +1 and 0, (+1/0) lies 0.03 eV below the conduction-band bottom. The energy of so spread an electron depends on the cell. At its one k-point, the perfect crystal's lowest empty level lies 0.64 eV above the conduction-band bottom, and the electron gains up to 0.56 eV by exchange with itself."], "on_the_method": {"known_error": "This sort of defect wasn't checked systematically, but donors' levels deeper than 0.1 eV were 0.4 eV from measured ones on average, and anion vacancies' 0.2 eV."}}, "run_times": {"this_property": ["Our DFT code, r²SCAN DFPT permittivity and Born charges with their ground state (15 atoms, 4×4×4 k-mesh, further k-points of its own for the field's response): 18 s on 4 vCPUs (AMD EPYC).", "Our DFT code, RPA@r²SCAN dielectric matrix at one q-point with its ground state (15 atoms, 4 k-points, 658 empty bands, 150 eV screening cutoff): 7 s on 16 vCPUs (AMD EPYC).", "Our DFT code, DD-RSH-CAM single point (15 atoms, 3×3×3 k-mesh): 10 s on 16 vCPUs (AMD EPYC).", "Our DFT code, DD-RSH-CAM's screened stand-in single point with band energies (15 atoms, 3×3×3 k-mesh, bands at 1 k-point): 15 s on 16 vCPUs (AMD EPYC).", "Our DFT code, r²SCAN single point (15 atoms, 4×4×4 k-mesh): 4 s on 4 vCPUs (AMD EPYC).", "Our DFT code, HSE06 single point with band energies (15 atoms, 3×3×3 k-mesh, bands at 1 k-point): 13 s on 16 vCPUs (AMD EPYC).", "Our DFT code, r²SCAN single point with band energies (15 atoms, 5×5×5 k-mesh, bands at 4 k-points): 6 s on 4 vCPUs (AMD EPYC).", "Our DFT code, r²SCAN DFPT Γ-point phonons, permittivity and Born charges with their ground state (15 atoms, 4×4×4 k-mesh, further k-points of its own for the field's response): 17 s on 16 vCPUs (AMD EPYC).", "pydefect, finite-size charge corrections, 19 runs: 2 to 3 s each on 4 vCPUs (AMD EPYC), summing to 42 s.", "Its runs, timed or not, include those on the perfect crystal, and the semilocal search for the defect's structures."]}}